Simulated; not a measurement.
{"formula": "LaBeH5", "space_group": "Imm2", "property": "phonon spectrum", "method": {"name": "harmonic phonons by finite displacements in r²SCAN", "program": "Our DFT code for the forces and phonopy 4.13 for the interpolation, with our own scripts for the force constants and sums", "known_error": "In our tests of r²SCAN, 11 of 136 crystals with a measured structure had an imaginary mode, and in 7 crystals whose lowest mode was at 20i to 73i cm⁻¹, VASP's lay within 9 cm⁻¹ of it."}, "notes": ["The force constants are from frozen waves at 5 distinct wavevectors, on a superlattice that is at least 7 Å across.", "The electrons are smeared by 0.15 eV, which weakens any anomaly that comes from the Fermi surface.", "The zone's boundary is listed only where a wave doubles the cell.", "In a metal an imaginary mode can depend on the functional: in our test on a compound without moments, one of about 70i cm⁻¹ in r²SCAN was a real 75 in PBEsol.", "The k-points can move a metal's low modes far: in our tests a denser mesh raised one by half in one metal, and made a large imaginary one real in another.", "The dispersion's lines are in the reciprocal axes of the conventional cell, and run from Γ up to the wave that doubles the primitive cell. A point with * is interpolated, which is least sure for the lowest branches, and can make a real mode imaginary. On a superlattice under 10 Å across, a low mode with * can be off by half or more, as one was in our test of HfVGe.", "A negative frequency is an imaginary one.", "Wavevectors q are in the reciprocal axes of the conventional cell. After ≡ comes the shortest equivalent one."], "caution": "Some of these results are doubtful; see the notes after them.", "structure": {"cell": {"a": 4.752, "b": 6.491, "c": 3.899}, "sites": [["La", "2a", 0, 0, 0], ["Be", "2b", 0, 0.5, 0.0511], ["H", "2b", 0, 0.5, 0.4287], ["H", "8e", 0.2345, 0.3411, 0.9909]], "relaxed_in": "r²SCAN", "starting_structure": "a calculated one from the Alexandria database"}, "values": {"has_imaginary_modes": true, "most_imaginary_frequency_cm-1": -643, "most_imaginary_at": "Γ", "highest_frequency_cm-1": 1559, "optical_frequencies_at_gamma_cm-1": [-643, 239, 254, 397, 660, 707, 753, 799, 823, 906, 931, 1114, 1172, 1216, 1293, 1405, 1410, 1513], "frequencies_at_zone_boundary_cm-1": {"q = (0, 0, 1) ≡ (0, 1, 0)": [-477, 67, 95, 104, 287, 376, 416, 464, 505, 609, 794, 818, 928, 1022, 1074, 1102, 1290, 1306, 1392, 1413, 1514], "q = (1/2, 1/2, 0)": [-438, 78, 98, 159, 341, 421, 431, 534, 668, 719, 875, 885, 952, 1150, 1155, 1202, 1213, 1279, 1392, 1426, 1501], "q = (1/2, 0, 1/2)": [74, 102, 121, 304, 349, 450, 541, 635, 732, 812, 869, 918, 928, 1035, 1178, 1200, 1226, 1249, 1419, 1444, 1535], "q = (0, 1/2, 1/2)": [82, 88, 159, 300, 350, 384, 406, 590, 615, 749, 838, 887, 889, 1080, 1102, 1137, 1200, 1317, 1409, 1460, 1552]}, "dispersion_cm-1": {"(ζ, 0, 0)": {"ζ = 0": [-643, 0, 0, 0, 239, 254, 397, 660, 707, 753, 799, 823, 906, 931, 1114, 1172, 1216, 1293, 1405, 1410, 1513], "ζ = 1/4*": [-570, 57, 64, 109, 252, 271, 427, 659, 718, 739, 852, 862, 899, 1014, 1170, 1185, 1209, 1278, 1394, 1416, 1523], "ζ = 1/2*": [-419, 78, 95, 151, 271, 313, 440, 633, 672, 689, 858, 908, 939, 1065, 1209, 1220, 1240, 1266, 1391, 1405, 1529], "ζ = 3/4*": [-276, 70, 83, 134, 311, 327, 415, 440, 532, 685, 804, 907, 928, 1004, 1123, 1166, 1289, 1305, 1392, 1404, 1520], "ζ = 1": [-477, 67, 95, 104, 287, 376, 416, 464, 505, 609, 794, 818, 928, 1022, 1074, 1102, 1290, 1306, 1392, 1413, 1514]}, "(0, ζ, 0)": {"ζ = 0": [-643, 0, 0, 0, 239, 254, 397, 660, 707, 753, 799, 823, 906, 931, 1114, 1172, 1216, 1293, 1405, 1410, 1513], "ζ = 1/4*": [-613, 32, 46, 62, 271, 290, 399, 617, 640, 758, 815, 875, 914, 919, 1094, 1162, 1207, 1292, 1406, 1416, 1512], "ζ = 1/2*": [-534, 54, 79, 90, 322, 346, 371, 468, 591, 775, 779, 871, 922, 992, 1070, 1140, 1207, 1291, 1409, 1416, 1509], "ζ = 3/4*": [-474, 64, 96, 96, 274, 370, 382, 440, 536, 682, 790, 834, 928, 1024, 1068, 1116, 1261, 1299, 1401, 1412, 1510], "ζ = 1": [-477, 67, 95, 104, 287, 376, 416, 464, 505, 609, 794, 818, 928, 1022, 1074, 1102, 1290, 1306, 1392, 1413, 1514]}, "(0, 0, ζ)": {"ζ = 0": [-643, 0, 0, 0, 239, 254, 397, 660, 707, 753, 799, 823, 906, 931, 1114, 1172, 1216, 1293, 1405, 1410, 1513], "ζ = 1/4*": [-413, 60, 61, 102, 280, 315, 388, 645, 725, 780, 803, 841, 911, 958, 1112, 1146, 1220, 1302, 1410, 1440, 1532], "ζ = 1/2*": [92, 92, 150, 342, 357, 366, 367, 616, 694, 703, 807, 865, 961, 999, 1105, 1110, 1238, 1311, 1405, 1472, 1559], "ζ = 3/4*": [-211, 95, 97, 119, 336, 367, 398, 549, 561, 644, 803, 829, 961, 1013, 1087, 1102, 1269, 1309, 1396, 1453, 1532], "ζ = 1": [-477, 67, 95, 104, 287, 376, 416, 464, 505, 609, 794, 818, 928, 1022, 1074, 1102, 1290, 1306, 1392, 1413, 1514]}}, "density_of_states": {"bin_width_cm-1": 100, "percent_of_modes": [8, 6, 2, 9, 5, 3, 6, 5, 8, 7, 5, 8, 9, 2, 9, 5], "percent_imaginary": 2.6}, "mean_frequency_cm-1": null, "zero_point_energy_meV_per_atom": null, "vibrational_entropy_J_per_K_mol_atoms": null, "isochoric_heat_capacity_J_per_K_mol_atoms": null}, "ground_state": {"method": "r²SCAN", "program": "our DFT code", "energy_above_hull_meV_per_atom": 10, "magnetic_order": "none"}, "notes_on_the_results": {"notes": ["The imaginary modes weren't calculated again with more k-points, although too few can make one where the bands are steep.", "There are imaginary modes at 3 of the 5 wavevectors that were calculated. The lowest calculated mode is 643i cm⁻¹ at Γ. It has 100% of its kinetic energy on H. H moves furthest. So the crystal, as calculated, would distort at 0 K, unless zero-point motion prevents it. Heat can make such a structure stable, which harmonic phonons can't show.", "The sums over the modes don't count as values, since they need every mode to be real. With every imaginary mode, which is 2.6% of all, taken as a real one of the same size, the sums over the zone give a mean frequency of 791 cm⁻¹, a zero-point energy of 147.1 meV per atom, and at 298 K an entropy of 10.3 and a heat capacity of 10.6 J/(K·mol of atoms). The lowest gap in the spectrum runs from 1317 to 1391 cm⁻¹.", "It's calculated as a metal, without LO–TO splitting, so if the real crystal has a gap, the top of each band of modes may be too low."]}, "run_times": {"this_property": ["Our DFT code, r²SCAN single point (7 atoms, 1,440 k-points): 7 s on 4 vCPUs (AMD EPYC).", "Our DFT code, r²SCAN single point, 53 runs: from 5 s (7 atoms, 1,440 k-points) to 27 s (14 atoms, 720 k-points) on 16 vCPUs, summing to 14 min.", "phonopy, phonon spectrum and thermal properties from given force constants (7 atoms): 2 s on 4 vCPUs (AMD EPYC).", "phonopy, phonon density of states from given force constants (7 atoms): 2 s on 4 vCPUs (AMD EPYC).", "phonopy, phonon dispersion from given force constants (7 atoms): 1 s on 4 vCPUs (AMD EPYC).", "Together these used 3.7 vCPU-hours."]}}